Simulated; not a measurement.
{"formula": "Cu2HgGeS4", "space_group": "I-42m", "property": "point defect", "of": {"defect": "Hg vacancy"}, "method": {"name": "r²SCAN supercell at one k-point, searched from several starting structures in PBEsol, corrected for its size, and set against HSE06's band edges", "program": "VASP 6.6.1, with our DFT code for the band edges and the permittivity, and pydefect 0.10.1 for the correction", "known_error": "This sort of defect wasn't checked systematically, but donors' levels deeper than 0.1 eV were 0.4 eV from measured ones on average, and anion vacancies' 0.6 eV; formation energies were 0.5 eV off for Schottky and Frenkel pairs, nearly all in halides, and a like calculation of neutral oxygen vacancies was 0.8 eV off."}, "notes": ["Charges from +2 to −2 were calculated, in a supercell of 48 atoms whose images lie 10.2 Å apart. There, at one mean-value k-point, away from Γ, VASP relaxed 19 defect structures with PBEsol, and then, with r²SCAN, the best at each charge that the defect held. A relaxation stops, often at its first step in the second functional, once it is predicted to gain under 4 meV more in the first or 8 meV in the second, and that gain is counted. One that runs out of steps may have up to 50 meV left. The size correction (after Kumagai and Oba) uses a static permittivity of 12.3 to 15.0 by axis, from our DFT code's perturbation theory with r²SCAN. That functional gives this crystal a direct gap of only 0.31 eV, so the permittivity is a rough one, from a coarse k-mesh that avoids the points of high symmetry.", "At a charge of 0 or above, the vacancy's holes can bond the anions around it in many ways. So further starting structures brought those anions together, or moved one towards the empty site. The most promising new structures, if any, were also relaxed in r²SCAN, and count where it finds them clearly lower. A still lower one isn't ruled out.", "Only the nearest neighbours are listed, so longer bonds may be left out.", "The remaining notes are on the crystal's structure and ground state.", "r²SCAN puts Cu's and Ag's filled d levels too high, so such a compound's gap is typically 0.6 to 1.1 eV too narrow, and can close."], "caution": "Some of these results are doubtful; see the notes after them.", "values": {"host_band_gap_eV": 1.08, "stable_charges": [0, -1, -2], "further_charges_may_be_stable": true, "transition_levels": [{"charges": "0/-1", "above_valence_band_eV": 0.04, "below_conduction_band_eV": 1.04}, {"charges": "-1/-2", "above_valence_band_eV": 0.14, "below_conduction_band_eV": 0.94, "kind": "shallow acceptor"}], "formation_energy_with_fermi_level_at_valence_band_top_eV": {"0": 2.02, "-1": 2.06, "-2": 2.21}, "formation_energy_with_fermi_level_in_mid_gap_eV": 1.12, "growth_for_these_energies": {"favours_the_defect": "most", "chemical_potentials_from_elements_at_0_K_eV": {"Hg": -0.02}, "in_equilibrium_with": ["solid GeS₂ from the Materials Project", "solid HgS from the Materials Project", "solid Cu₅Ge₂S₇ (structure by analogy)"]}, "opposite_growth": {"chemical_potentials_from_elements_at_0_K_eV": {"Hg": 0.0}, "in_equilibrium_with": ["elemental Hg"], "adds_to_formation_energy_eV": 0.02}}, "structure": {"cell": {"a": 5.507, "c": 10.492}, "sites": [["Cu", "4d", 0, 0.5, 0.25], ["Hg", "2a", 0, 0, 0], ["Ge", "2b", 0, 0, 0.5], ["S", "8i", 0.2251, 0.2251, 0.365]], "relaxed_in": "r²SCAN", "starting_structure": "a measured one from the Crystallography Open Database"}, "ground_state": {"method": "r²SCAN", "program": "our DFT code", "energy_above_hull_meV_per_atom": 0, "magnetic_order": "none"}, "notes_on_the_results": {"notes": ["Aligned by the mean electrostatic potential, HSE06's valence-band top lies 0.62 eV below r²SCAN's, and its conduction-band bottom 0.14 eV above r²SCAN's, whose gap is 0.33 eV with the supercell's settings. These values leave out spin–orbit coupling, which narrows the ground state's gap by 0.03 eV. Unless it is said below, a deep level stays put while those edges move, so its depth changes by that edge's shift.", "The level (−1/−2) is shallow: no deeper state of its hole was found by a search that began in PBEsol, and a hydrogen-like model with a calculated band mass of 0.52 free-electron masses binds it by roughly 0.14 eV.", "At a charge of −2, its 4 nearest S (at first 2.57 Å away) move about 0.15 Å inwards. At a charge of 0, one S atom nearby moves 1.1 Å towards the site, and then has 1 S at 2.11 Å, 1 Cu at 2.29 Å and 1 Ge at 2.40 Å, while one other S atom moves 1.0 Å towards the site.", "With the Fermi level at the conduction-band bottom, Cu on Hg's site and a distant vacancy of Cu together cost 0.5 eV less, so there this vacancy may turn into such a pair."]}, "run_times": {"this_property": ["Our DFT code, HSE06 single point with band energies (8 atoms, 5×5×5 k-mesh, bands at 2 k-points): 45 s on 16 vCPUs (AMD EPYC).", "Our DFT code, r²SCAN single point with band energies (8 atoms, 147 k-points, bands at 4 k-points): 6 s on 4 vCPUs (AMD EPYC).", "Our DFT code, r²SCAN DFPT permittivity and Born charges with their ground state (8 atoms, 75 k-points): 5.3 min on 4 vCPUs (AMD EPYC).", "Our DFT code, r²SCAN DFPT Γ-point phonons with their ground state (8 atoms, 75 k-points): 6.4 min on 16 vCPUs (AMD EPYC).", "pydefect, finite-size charge corrections, 14 runs: 1 to 2 s each on 4 vCPUs, summing to 27 s.", "Its runs, timed or not, include those on the perfect crystal, and any on an element, but not those behind its hull of competing phases."]}}